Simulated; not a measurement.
{"formula": "CoRh", "space_group": "Pmma", "property": "magnetocrystalline anisotropy and orbital moments", "method": {"name": "r²SCAN with spin–orbit coupling, in the projected form, by second variation, summed by tetrahedra", "program": "dft", "known_error": "On 20 ferromagnetic metals in our tests, given their measured structures and orders, it had the measured easy direction for 16 and the anisotropy constant within a factor of two for 10, but another order can reverse its sign. r²SCAN has no unique form for spins that can tilt. On 60 random magnets with small cells, in the DFT code but with smearing, older PAW data and coarser k-meshes, the spin–orbit part in its multicollinear form, which we trust less, differed from the projected form's by a median of 21%, and had the other sign for 6. In the projected form, second variation came within 10% of self-consistent runs for 56 of the 58 of those that had both."}, "notes": ["The anisotropy field is 2K/M, the magnetic hardness is √(K/μ₀M²), and the bound on the energy product is for a coercivity as large as that field.", "The anisotropy is for 0 K, and includes the dipolar energy. We haven't tested the orbital moments against measurements.", "The remaining notes are on the crystal's structure and ground state.", "r²SCAN puts the magnetic metals Cr, Fe and Co too low in energy beside many of their compounds, so one that has been made can seem unstable, most of all where that element is among its competing phases.", "r²SCAN can give a metal moments that are too large, or that the real one lacks, and can choose the wrong order."], "caution": "The crystal's structure or ground state is in some doubt; see the notes after the results.", "structure": {"cell": {"a": 4.187, "b": 2.677, "c": 4.486}, "sites": [["Co", "2e", 0.25, 0, 0.1672], ["Rh", "2f", 0.25, 0.5, 0.6835]], "relaxed_in": "r²SCAN", "starting_structure": "a calculated one from the Open Quantum Materials Database"}, "values": {"anisotropy_constant_MJ_per_m3": 0.47, "anisotropy_energy_meV_per_magnetic_atom": 0.074, "easy_axis": "a", "hard_axis": "b", "direction_is_clear_of_the_k_point_error": true, "anisotropy_field_T": 0.88, "magnetic_hardness_parameter": 0.57, "bound_on_the_energy_product_kJ_per_m3": 358, "spin_magnetisation_T": 1.34, "orbital_moments_μB": {"spins along a": {"Co": 0.103, "Rh": 0.06}, "spins along c": {"Co": 0.098, "Rh": 0.057}}}, "ground_state": {"method": "r²SCAN", "program": "dft", "energy_above_hull_meV_per_atom": 32, "magnetic_order": "ferromagnetic"}, "notes_on_the_results": {"notes": ["Spin–orbit coupling is added to the collinear state by second variation. In r²SCAN the spin moments within atomic spheres are Co 2.17, Rh 0.89 μB. The magnetic atoms are taken to be those of Co.", "The easiest direction is a. Spins along c cost 0.074 meV per magnetic atom more, and along b, the hardest, 0.131. The barrier between the first two is K = 0.47 MJ/m³, to within about 0.04 from the k-points and how they are summed.", "In meV per magnetic atom, the energy along c less that along a is made of +0.080 from spin–orbit coupling in second variation with smearing, −0.012 from removing the smearing and +0.006 from the dipolar fields between the atoms (without a sample's shape). Half the change in each element's spin–orbit energy is Co +0.034, Rh +0.035. That splits what two elements cause together equally between them, and would add up to the first part if second order were exact.", "Orbital moments are means over a site's atoms, projected on orthogonalised (Löwdin) atomic orbitals, in second variation, and positive where parallel to the atom's spin.", "The dipolar part is summed over the spin density of the run without spin–orbit coupling. It leaves out each atom's field on itself, taking an atom to be all the points that lie nearest to it.", "In its projected form, r²SCAN sees the spin density only along the direction that is being tested, so a tilt of the spins away from that direction has no exchange field.", "The finest k-mesh has 23,814 points. The directions' energies are summed on it by tetrahedra, which have no smearing but converge more slowly with the k-mesh. The density, the spin and orbital moments and the elements' shares have a Gaussian smearing of 0.1 eV. The PAW data and the cutoff, of 561 eV, are the defaults of the DFT code.", "The remaining notes are on the crystal's structure and ground state.", "Another structure of this formula, one built by analogy with a form of FeRh, in space group Pm-3m, lies 11 meV per atom below the crystal.", "The ground state leaves out spin–orbit coupling, which is strong on Rh, and can change or remove the moments, and with them the order and any gap."]}, "run_times": {"this_property": ["r²SCAN single point (4 atoms, 882 k-points, spin-polarised): 41 s on 4 vCPUs (Intel Xeon).", "NumPy and SciPy, dipolar sum over the spin density: 3 s on 4 vCPUs (Intel Xeon).", "r²SCAN single point with force-theorem magnetic anisotropy, continued from the converged state, 2 runs (4 atoms, 882 k-points, spin-polarised): 6.7 min (7,056-point k-mesh for the non-self-consistent bands) and 12 min (23,814-point k-mesh for the non-self-consistent bands) on 4 vCPUs (Intel Xeon).", "Together these used 79 vCPU-minutes."]}}